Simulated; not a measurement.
{"property": "adsorption energy", "adsorbate": "tBuNH2", "adsorbate_name": "tert-butylamine", "adsorbate_formula": "C4H11N", "surface": "bare RuAl(110)", "series": ["Adsorption of ammonia and the primary amines, RNH2, on bare RuAl(110), changing the group R", "Adsorption of tBuNH2 on bare silicides and aluminides, changing the compound"], "definition": "The energy of the slab with one adsorbate, less those of the relaxed clean slab and the free adsorbate, so that a negative one means binding. It has no zero-point, thermal or spin–orbit term.", "method": "Plane-wave PAW DFT, with a dipole correction and Gaussian smearing of 0.2 eV, extrapolated to none. r²SCAN+rVV10 relaxed the slabs at a cutoff of 570 eV with a shifted 2×2 mesh, and their energies are single points with a Γ-centred 3×3 mesh. rev-vdW-DF2 and vdW-DF2 each relaxed the lowest structure and its references again, with no search of its own (so a looser form may be lower in it) and with the slab scaled to its own lattice, at 510 eV (570 for vdW-DF2). The free adsorbate is in a box, at Γ with 0.01 eV of smearing, relaxed from a conformer that the learned potential OrbMol chose. The DFT code's cutoffs are the middle of a smooth edge, and its single points have its search for lower electronic states. The slab's runs have no spin, though r²SCAN+rVV10 would lower the clean one's free energy at this smearing by 0.04 eV by making it magnetic, which is probably an artefact.", "slab": "The slab was cut from the bulk crystal, with 4 atomic layers. The lowest 2 are held at the bulk's places. Its cell has 32 Ru and 32 Al, and one adsorbate on one side, which is 1.00 per nm².", "search": "The learned potential PET-MAD with D3 and another learned potential proposed poses from 240 starts and 48 further moves. DFT took a few steps in 10 trials, and went on to relax 4. The search was for the whole molecule, and didn't look for its reactions, whose products may lie much lower. Starts were put in contact, so a barrier may lie between the gas and a structure here.", "known_errors": "Against 16 measured energies of NH₃ and small organic molecules on Cu, Ag, Au and Pt, r²SCAN+rVV10 failed our check. It missed them by 0.22 eV on average (31% of their mean), always binding too strongly, and changes between like cases by 0.22 eV (42%). The other methods' errors in the energies were 11% in rev-vdW-DF2, 34% in vdW-DF2 and 55% in RPBE (4 cases). Against the RPA on its own structures, on Cu, Ru, Mo and TiN, r²SCAN+rVV10 bound molecules more strongly by 0.42 eV on average (44%, in 38 cases), and atoms and radicals by 0.45 eV (12%, in 17). rev-vdW-DF2 did so by 21% and 13%. In 70 random cases, two searches that were at least as thorough as this one differed by over 0.05 eV in five (by up to 1.2 eV, or about 50%), and in a sixth only one of them found a minimum with the molecule whole. So a lower structure is missed in a few per cent or more. In 25 cases, 1.3 to 2 times the area moved the energy by 0.02 eV on average (1%), and 0.19 at most. On ten metallic faces two more held layers moved CO's and O's energies by 0.06 eV on average (2%), and by 0.13 at most.", "adsorption_energy_eV": {"r²SCAN+rVV10": -1.48, "rev-vdW-DF2": -1.33, "vdW-DF2": -0.95}, "agreement": "The 3 functionals agree on the sign. They span 0.53 eV, or 36% of r²SCAN+rVV10's value.", "log10_of_the_desorption_rate_per_s": {"about": "Only an estimate, which takes the binding energy for the barrier. Its prefactor of 1e16 per second is assumed, and could be off by two or three powers of ten. Each 0.1 eV of error in the energy is about another, and r²SCAN+rVV10 mostly binds too strongly, so the true rate is probably higher, and may lie outside the range. A reaction may come first.", "150 °C": {"r²SCAN+rVV10": -2, "range_over_the_functionals": [-2, 5]}, "300 °C": {"r²SCAN+rVV10": 3, "range_over_the_functionals": [3, 8]}}, "in_r²SCAN+rVV10": {"geometry": {"about": "A bond here is a distance within 0.4 Å of the sum of two covalent radii, or 0.3 Å with H.", "binding": "Its N is bonded to 1 Ru of the surface.", "bonds_to_the_surface": {"adsorbate N (which had bonds to 1 C and 2 H) to surface Ru": {"ang": [2.25], "bond_index_ICOBI": [0.31]}}, "height_of_its_lowest_N_over_the_outermost_Al_and_Ru_ang": 2.41, "its_most_changed_bonds_free_and_adsorbed_ang": {"C–N": [[1.473, 1.502]], "C–H": [[1.093, 1.111], [1.09, 1.094], [1.09, 1.093], [1.093, 1.091]], "C–C": [[1.533, 1.521], [1.526, 1.52], [1.526, 1.532]]}, "angles_free_and_adsorbed_deg": {"at its bonded N": [[106.1, 109.6, 109.6], [105.0, 107.5, 108.0]]}, "largest_move_in_the_slab_but_for_H_ang": {"Ru": 0.16}, "shortest_distance_to_its_periodic_images_ang": 6.13}, "parts_of_the_energy_eV": {"straining_the_slab": 0.09, "straining_the_adsorbate": 0.07, "between_its_periodic_images_without_the_slab": 0.0, "joining_the_two_in_those_shapes": -1.64}, "rVV10's_term_within_the_whole_eV": -0.41, "bader_charges_e": {"net_on_the_adsorbate's_atoms": 0.09, "at_its_closest_bonds_before_and_after": {"adsorbate N (which had bonds to 1 C and 2 H)": [-1.03, -1.04], "surface Ru": [-1.84, -1.55]}}, "dipole_of_the_free_adsorbate_debye": 1.21, "work_function_clean_and_covered_eV": [4.82, 3.59], "d_band_centre_of_the_clean_site_from_the_fermi_level_eV": {"Ru": -0.92}, "other_relaxed_structures": [{"binding": "Its N is bonded to 1 Al of the surface.", "closest_bonds": ["adsorbate N (which had bonds to 1 C and 2 H) to surface Al, 2.16 Å"], "energy_from_the_same_zero_eV": -1.15}], "structure": {"about": "In Å, from the slab's nearest atom, with z along the outward normal.", "cell_ang": [[11.907, 0.0, 0.0], [-5.954, 8.42, 0.0], [0.0, 0.0, 27.0]], "adsorbate": ["C -2.11 -1.81 3.53", "C -2.03 -0.30 3.43", "C -2.43 0.34 4.76", "C -0.62 0.16 3.07", "N -3.00 0.17 2.39", "H -3.13 -2.14 3.76", "H -1.80 -2.30 2.61", "H -1.46 -2.17 4.33", "H -1.76 0.02 5.56", "H -2.39 1.43 4.70", "H -3.45 0.04 5.04", "H -0.29 -0.32 2.12", "H 0.09 -0.16 3.83", "H -0.56 1.24 2.95", "H -3.92 -0.21 2.62", "H -3.10 1.18 2.49"], "nearest_atoms_of_the_slab": ["Ru 0.00 0.00 0.00", "Ru -2.96 0.00 0.14", "Al -1.50 -2.11 -0.07", "Al -4.48 2.10 -0.04", "Al -1.49 2.12 -0.06", "Al -4.47 -2.08 -0.04", "Al 1.49 -2.10 -0.02", "Ru -5.99 0.01 -0.04", "Ru -2.99 -4.20 -0.03", "Al 1.48 2.11 -0.02", "Ru 0.00 -4.21 -0.02"]}}, "as_the_other_functionals_relaxed_it": {"rev-vdW-DF2": {"lattice_longer_by_percent": 0.5, "bond_from_its_N_to_Ru_ang": 2.27}, "vdW-DF2": {"lattice_longer_by_percent": 2.7, "bond_from_its_N_to_Ru_ang": 2.4}}, "orbital_levels_from_the_vacuum_eV": {"about": "An empty level within 1.2 eV of the vacuum is left out.", "r²SCAN+rVV10": {"free_adsorbate": {"highest_filled": -5.71}}}, "runs_below": "They are those on the slab with its adsorbate, and any that ran out of memory. The references' had like inputs, and are left out with their warnings. The first steps were stopped after six on purpose, which the DFT code can call a failure.", "run_times": ["relaxations with a learned potential, and not DFT (80 atoms): 23 s on one shared H100.", "search for poses with the learned potential PET-MAD-S 1.6.0 and D3 (80 atoms): 1,069 s on 16 vCPUs (AMD EPYC).", "r²SCAN+rVV10 first steps from several poses in the DFT code, 3 runs (80 atoms): 350 to 780 s each on 8 vCPUs (AMD EPYC).", "r²SCAN+rVV10 relaxation, 2 runs (80 atoms): 239 to 249 s each on 8 vCPUs (AMD EPYC).", "r²SCAN+rVV10 single point, 2 runs (80 atoms): 253 to 534 s each on 8 vCPUs (AMD EPYC).", "rev-vdW-DF2 relaxation (80 atoms): 315 s on 8 vCPUs (AMD EPYC).", "rev-vdW-DF2 single point (80 atoms): 46 s on 8 vCPUs (AMD EPYC).", "vdW-DF2 relaxation (80 atoms): 388 s on 8 vCPUs (AMD EPYC).", "vdW-DF2 single point (80 atoms): 119 s on 8 vCPUs (AMD EPYC)."]}